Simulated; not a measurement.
{"formula": "AgInGeS4", "space_group": "I-4", "property": "phonon spectrum", "method": {"name": "harmonic phonons by finite displacements in r²SCAN+rVV10", "program": "The DFT code for the forces and phonopy 4.13 for the interpolation, with our own scripts for the force constants and sums", "known_error": "In our tests of r²SCAN on insulators without moments, the highest optical frequency at Γ, without any longitudinal shift, was typically 1.3% from the measured one (91 crystals) and the entropy at 298 K 1.2% (62), with nine in ten within about 6 and 4%, but one soft polar mode was 30% too low."}, "notes": ["The force constants are from frozen waves at 4 distinct wavevectors, on a superlattice that is at least 11 Å across.", "The LO–TO splitting is from Born charges and ε∞ found by perturbation theory with r²SCAN.", "The optical frequencies at Γ are without the shift of the longitudinal modes.", "The sums over the modes are given whether or not the crystal survives to each temperature, and leave out anharmonicity and thermal expansion.", "An instability between the calculated wavevectors could be missed, as could a weak one to a uniform strain.", "The Debye temperature is that of a Debye spectrum with the same mean frequency, and can lie far from the usual one, which rests on the sound waves.", "The dispersion's lines are in the reciprocal axes of the conventional cell, and run from Γ up to the wave that doubles the primitive cell. A point with * is interpolated, which is least sure for the lowest branches, and can make a real mode imaginary. At ζ = 0 the longitudinal modes have their shift for that direction.", "Wavevectors q are in the reciprocal axes of the conventional cell.", "The remaining notes are on the crystal's structure and ground state.", "r²SCAN+rVV10 puts Cu's and Ag's filled d levels too high, so such a compound's gap is typically 0.6 to 1.1 eV too narrow, and can close."], "structure": {"cell": {"a": 5.84, "c": 9.918}, "sites": [["Ag", "2a", 0, 0, 0], ["In", "2b", 0, 0, 0.5], ["Ge", "2c", 0, 0.5, 0.25], ["S", "8g", 0.232, 0.2601, 0.3579]], "relaxed_in": "r²SCAN+rVV10", "starting_structure": "a calculated one from the Alexandria database"}, "values": {"has_imaginary_modes": false, "highest_frequency_cm-1": 411, "optical_frequencies_at_gamma_cm-1": [52, 52, 65, 106, 106, 168, 178, 193, 200, 200, 283, 308, 308, 334, 353, 366, 393, 393], "highest_longitudinal_frequency_at_gamma_cm-1": 411, "frequencies_at_zone_boundary_cm-1": {"q = (1/2, 0, 1/2)": [33, 45, 49, 59, 72, 88, 97, 100, 156, 183, 190, 195, 200, 285, 314, 324, 327, 365, 368, 394, 403], "q = (0, 0, 1)": [38, 38, 52, 70, 70, 92, 103, 103, 141, 182, 195, 195, 200, 298, 319, 319, 319, 368, 386, 394, 394], "q = (1/2, 1/2, 0)": [40, 42, 48, 63, 66, 90, 93, 101, 163, 183, 188, 196, 200, 288, 312, 314, 330, 365, 370, 391, 403]}, "dispersion_cm-1": {"(ζ, 0, 0)": {"ζ = 0": [0, 0, 0, 52, 54, 65, 106, 110, 168, 178, 193, 200, 202, 283, 308, 330, 334, 353, 366, 393, 411], "ζ = 1/4*": [25, 29, 43, 53, 60, 66, 101, 107, 165, 182, 190, 197, 202, 283, 308, 330, 332, 356, 367, 393, 408], "ζ = 1/2*": [40, 46, 50, 60, 71, 77, 96, 104, 157, 184, 191, 194, 201, 286, 308, 326, 331, 363, 368, 394, 402], "ζ = 3/4*": [42, 45, 50, 69, 74, 83, 98, 105, 146, 186, 189, 194, 202, 295, 310, 320, 328, 368, 375, 395, 398], "ζ = 1": [38, 38, 52, 70, 70, 92, 103, 103, 141, 182, 195, 195, 200, 298, 319, 319, 319, 368, 386, 394, 394]}, "(ζ, ζ, 0)": {"ζ = 0": [0, 0, 0, 52, 54, 65, 106, 110, 168, 178, 193, 200, 202, 283, 308, 330, 334, 353, 366, 393, 411], "ζ = 1/8*": [19, 23, 32, 54, 56, 65, 105, 106, 166, 181, 191, 199, 201, 283, 308, 330, 333, 355, 367, 393, 409], "ζ = 1/4*": [31, 40, 52, 56, 64, 69, 97, 104, 164, 184, 188, 196, 201, 284, 307, 328, 331, 358, 368, 393, 406], "ζ = 3/8*": [38, 45, 51, 61, 65, 85, 93, 102, 163, 184, 188, 196, 201, 286, 308, 321, 331, 363, 369, 391, 404], "ζ = 1/2": [40, 42, 48, 63, 66, 90, 93, 101, 163, 183, 188, 196, 200, 288, 312, 314, 330, 365, 370, 391, 403]}, "(0, 0, ζ)": {"ζ = 0": [0, 0, 0, 52, 52, 65, 106, 106, 168, 193, 199, 200, 200, 283, 308, 308, 335, 366, 390, 393, 393], "ζ = 1/4*": [17, 17, 32, 53, 53, 64, 106, 106, 165, 190, 199, 199, 200, 285, 310, 310, 333, 367, 389, 393, 393], "ζ = 1/2*": [30, 30, 55, 58, 58, 66, 105, 105, 156, 186, 197, 197, 200, 289, 314, 314, 328, 368, 388, 393, 393], "ζ = 3/4*": [37, 37, 54, 66, 66, 83, 104, 104, 146, 183, 195, 195, 200, 295, 317, 317, 322, 368, 387, 393, 393], "ζ = 1": [38, 38, 52, 70, 70, 92, 103, 103, 141, 182, 195, 195, 200, 298, 319, 319, 319, 368, 386, 394, 394]}}, "density_of_states": {"bin_width_cm-1": 25, "percent_of_modes": [1, 11, 13, 8, 6, 0, 4, 14, 5, 0, 0, 5, 9, 6, 9, 6, 4]}, "mean_frequency_cm-1": 202, "mean_frequency_by_element_cm-1": {"Ag": 72, "In": 123, "Ge": 207, "S": 253}, "debye_temperature_of_the_mean_frequency_K": 388, "widest_gap_cm-1": 80, "branch_groups": [{"branches": 8, "range_cm-1": [0, 110], "kinetic_energy_percent": {"Ag": 32, "In": 27, "S": 26, "Ge": 14}}, {"branches": 1, "range_cm-1": [141, 168], "kinetic_energy_percent": {"Ge": 58, "S": 23, "In": 14}}, {"branches": 4, "range_cm-1": [178, 203], "kinetic_energy_percent": {"S": 78}}, {"branches": 1, "range_cm-1": [283, 298], "kinetic_energy_percent": {"S": 91}}, {"branches": 3, "range_cm-1": [305, 335], "kinetic_energy_percent": {"S": 85, "In": 11}}, {"branches": 4, "range_cm-1": [353, 411], "kinetic_energy_percent": {"S": 76, "Ge": 23}}], "zero_point_energy_meV_per_atom": 37.6, "vibrational_free_energy_meV_per_atom": {"50 K": 37, "100 K": 32, "200 K": 12, "298 K": -18, "600 K": -152, "1000 K": -387}, "vibrational_entropy_J_per_K_mol_atoms": {"50 K": 5.6, "100 K": 13.0, "200 K": 24.9, "298 K": 33.5, "600 K": 50.0, "1000 K": 62.5}, "isochoric_heat_capacity_J_per_K_mol_atoms": {"50 K": 7.9, "100 K": 13.8, "200 K": 20.2, "298 K": 22.5, "600 K": 24.3, "1000 K": 24.7}, "isochoric_specific_heat_at_298_K_J_per_g_K": 0.372, "mean_on_site_force_constant_N_per_m": {"Ag": 51, "In": 160, "Ge": 258, "S": 144}, "rms_displacement_along_one_axis_at_298_K_Å": {"Ag": 0.169, "In": 0.122, "Ge": 0.113, "S": 0.128}, "rms_displacement_along_one_axis_at_0_K_Å": {"Ag": 0.054, "In": 0.043, "Ge": 0.044, "S": 0.056}, "rms_displacement_by_axis_at_298_K_Å": {"Ag": {"c": 0.162, "perpendicular to c": 0.172}, "In": {"c": 0.13, "perpendicular to c": 0.117}, "Ge": {"c": 0.109, "perpendicular to c": 0.116}, "S": {"c": 0.139, "perpendicular to c": 0.123}}}, "ground_state": {"method": "r²SCAN+rVV10", "program": "dft", "energy_above_hull_meV_per_atom": 4, "magnetic_order": "none"}, "notes_on_the_results": {"notes": ["The zone's boundary is listed only where a wave doubles the cell. The softest mode there has 38% of its kinetic energy on Ag, 26% on In, 23% on S and 14% on Ge. Ag moves furthest."]}, "run_times": {"this_property": ["r²SCAN+rVV10 single point, 13 runs (7 atoms, 128 k-points): 12 to 19 s each on 4 vCPUs (AMD EPYC), summing to 3.5 min.", "r²SCAN+rVV10 single point, 38 runs (14 atoms, 64 k-points): 8 to 14 s each on 16 vCPUs (AMD EPYC), summing to 6.8 min.", "r²SCAN DFPT permittivity and Born charges with their ground state (7 atoms, 5×5×5 k-mesh, further k-points of its own for the field's response): 15 s on 16 vCPUs (AMD EPYC).", "phonopy, phonon spectrum and thermal properties from given force constants (7 atoms): 3 s on 4 vCPUs (AMD EPYC).", "phonopy, phonon density of states from given force constants (7 atoms): 2 s on 4 vCPUs (AMD EPYC).", "phonopy, phonon dispersion from given force constants (7 atoms): 1 s on 4 vCPUs (AMD EPYC).", "Together these used 2.1 vCPU-hours."]}}